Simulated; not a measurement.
{"subject": "Diffusion of one Cu adatom on Ag(111)", "series": ["Adatoms on Ag(111), in which the adatom changes", "Cu adatoms on metals' close-packed faces, in which the substrate's metal changes"], "substrate": "The cell has Ag₆₄ and one adatom, in 11.53 × 11.53 Å at 60°, and is 22.6 Å high. It was cut from the fcc crystal (a = 4.077 Å in r²SCAN+rVV10), with close-packed rows along x, and its lowest 32 atoms are held. The clean slab was relaxed in each semilocal method, also from one random shake, which found nothing lower by over 0.02 eV. No other reconstruction was tried, whatever the real face does.", "method": {"r²SCAN+rVV10": "Plane-wave PAW in the DFT code, with a cutoff of 450 eV (the middle of a smooth one), 3 × 3 k-points centred on Γ, Gaussian smearing of 0.15 eV extrapolated to zero, and a dipole correction. Sites and saddles were run without spin, unless a test of each found a lower magnetic state. Each site and saddle is converged to 0.03 eV/Å on DFT's own forces, and each saddle's DFT curvature along its path is negative or nearly zero, unless a doubt says otherwise. Forces had an SCF tolerance of 1e-6 eV an atom, which is looser than the default. Each energy had the default, and the program's search for lower electronic states.", "PBEsol": "Converged in the same way at its own lattice constant (-0.6%), with a cutoff of 420 eV. Its points began at r²SCAN+rVV10's, and it had no search of its own for other sites or paths.", "RPBE": "Converged in the same way at its own lattice constant (+3.3%), with a cutoff of 420 eV. Its points began at r²SCAN+rVV10's, and it had no search of its own for other sites or paths.", "search": "The learned potential PET-MAD-S v1.6.0, corrected to this case's 9 r²SCAN+rVV10 points, proposed the structures. From 6 unlike places it found 2 sites and traced 1 path between sites, and 4 exchanges with one surface atom, of which DFT followed the lowest if it came within about 0.6 eV of the hops. Every energy here is DFT's, but which sites a saddle joins, and the stability of each point in other directions, rest on that corrected potential. An exchange that DFT didn't follow can still end far below the adatom's lowest site.", "left_out": "The energies have no zero-point or thermal part, and no spin–orbit coupling. The cell is neutral, and the surface has no defects but those named."}, "known_errors": ["Against 87 measured barriers on flat faces, mostly of metals, r²SCAN+rVV10's median error is 26% (0.08 eV), more often too high than too low, which misses our mark of 20%. Between cases that share an adatom or a substrate and differ by over 0.1 eV, it has the right order in 169 of 186 pairs, with a mean error of 47% of the mean difference. The measurements have errors too, and those of different laboratories sometimes differ severalfold. On the 67 that all three have, the median errors are 25% in r²SCAN+rVV10, 26% in PBEsol and 19% in RPBE.", "Against 26 measured adsorption energies of metal atoms, nearly all on metals, r²SCAN+rVV10's median error is 26% (0.53 eV; always guessing the measured median gives 15%), and it binds too strongly in 21. That misses our mark of 10%.", "A harder search from other starts, begun on another potential, was made for 24 random cases of this sort. It changed none of 31 barriers by over 0.03 eV, and 2 more had a value in only one of the searches. Rearranged structures are only met by chance, and it met one over 0.1 eV below the usual search's lowest in 1 of those cases. In one its lowest site was 1.6 eV (20%) higher.", "In 15 random cases on flat metals, two more layers with a finer k-mesh and more vacuum changed barriers by a mean of 0.01 eV (2% of their mean size) and at most 0.03 eV, and adsorption energies by a mean of 0.04 eV (1% or less of their mean size) and at most 0.14 eV. In 1 case the larger cell gave no barrier. In one more the two cells' lowest sites were unlike structures, 2.8 eV apart.", "In 11 random cases on flat metals, a wider cell changed barriers by a mean of 0.01 eV (3% of their mean size) and at most 0.07 eV, and adsorption energies by a mean of 0.04 eV (1% of their mean size) and at most 0.11 eV. In one more the two cells' lowest sites were unlike structures, 1.1 eV apart."], "meanings": "An adsorption energy is from the clean slab and the free atom, and is negative where the atom binds. A barrier for hopping is the highest saddle on the lowest route that was found from the adatom's lowest site to a copy of it, less that site's energy. A structure counts as rearranged, and not as a site, if an atom of the slab has left its place, or if the adatom lies over 2 Å below where it would touch the slab from above (by covalent radii).", "energies_eV": {"barrier for hopping, in the easiest direction": {"r²SCAN+rVV10": 0.082, "PBEsol": 0.088, "RPBE": 0.072}, "adsorption energy": {"r²SCAN+rVV10": -2.754, "PBEsol": -2.755, "RPBE": -1.947}}, "agreement_between_methods": ["The barrier for hopping spans 0.016 eV among these 3 methods, or 20% of their mean size.", "The adsorption energy spans 0.808 eV among these 3 methods, or 33% of their mean size.", "They agree on the sign of each energy that more than one of them gives."], "rates_per_second": {"about": "At 25, 100, 250 and 400 °C, for crossing one copy of that saddle from the site that its barrier counts from, by transition-state theory with no tunnelling or recrossing. Every method takes r²SCAN+rVV10's prefactors, which treat the adatom alone, on a held slab, as a quantum harmonic oscillator. The prefactors haven't been checked against measurements, and an error of 0.1 eV in a barrier changes a rate 49-fold at 25 °C and 5.6-fold at 400 °C.", "hopping, in the easiest direction": {"prefactor": "2.1e12, 2.1e12, 2.1e12, 2.1e12 (from vibrations of 2.8, 2.8 and 5.0 THz at the site, and 3.7 and 5.1 THz across the saddle)", "note": "The barrier is under 3 kT from 25 °C in RPBE, and from 100 °C in r²SCAN+rVV10 and PBEsol. The motion is then no longer by separate hops, and the rate is only a scale.", "r²SCAN+rVV10": "8.5e10, 1.6e11, 3.4e11, 5.0e11", "PBEsol": "6.7e10, 1.3e11, 2.9e11, 4.5e11", "RPBE": "1.3e11, 2.2e11, 4.2e11, 6.0e11", "fastest_over_slowest": "1.9, 1.6, 1.4, 1.3"}}, "routes_in_r²SCAN+rVV10": {"barrier for hopping, in the easiest direction": "Routes of this height span the whole plane. On the corrected potential one of them has 2 moves, of 1.7 and 1.7 Å, and advances by (1.4, -2.5) Å."}, "sites_and_saddles_in_r²SCAN+rVV10": {"lowest site": {"place": "an fcc hollow (above no atom of the second layer)", "nearest_neighbours_A": "3 Ag at 2.52", "height_over_the_clean_slab's_outermost_atom_A": 1.85, "most_displaced_atom_of_the_slab": "Ag, by 0.04 Å", "adatom's_Bader_charge_e": 0.05, "adatom's_Hirshfeld_moment_muB": 0.0, "change_in_the_work_function_eV": -0.23, "atoms_around_the_adatom_A": "Cu 0.00 0.00 0.00; Ag -1.47 -0.85 -1.86; Ag 0.00 1.70 -1.86; Ag 1.48 -0.85 -1.86; Ag -2.87 1.66 -1.84; Ag 0.00 -3.32 -1.84; Ag 2.88 1.66 -1.84"}, "saddle of the hop": {"energy_over_the_lowest_site_eV": 0.082, "place": "a bridge", "nearest_neighbours_A": "2 Ag at 2.46, 1 Ag at 2.93", "height_over_the_clean_slab's_outermost_atom_A": 1.82, "most_displaced_atom_of_the_slab": "Ag, by 0.14 Å", "adatom's_Bader_charge_e": 0.05, "adatom's_Hirshfeld_moment_muB": 0.0, "change_in_the_work_function_eV": -0.23, "adatom's_rough_share_of_the_motion_along_the_path": 0.94, "atoms_around_the_adatom_A": "Cu 0.00 0.00 0.00; Ag 0.79 1.34 -1.91; Ag -0.76 -1.36 -1.91; Ag -2.06 1.19 -1.72; Ag 2.10 -1.21 -1.72; Ag -0.70 3.76 -1.83; Ag -3.61 -1.27 -1.83; Ag 3.64 1.24 -1.83; Ag -0.70 0.40 -4.19; Ag 0.74 -3.78 -1.83"}, "other site 1": {"energy_over_the_lowest_site_eV": 0.01, "place": "an hcp hollow (above an atom of the second layer)", "nearest_neighbours_A": "3 Ag at 2.53", "height_over_the_clean_slab's_outermost_atom_A": 1.86, "most_displaced_atom_of_the_slab": "Ag, by 0.04 Å", "adatom's_Bader_charge_e": 0.05, "adatom's_Hirshfeld_moment_muB": 0.0, "change_in_the_work_function_eV": -0.23, "atoms_around_the_adatom_A": "Cu 0.00 0.00 0.00; Ag 1.47 0.85 -1.87; Ag 0.00 -1.70 -1.87; Ag -1.47 0.85 -1.87; Ag 2.88 -1.66 -1.85; Ag -2.88 -1.66 -1.85; Ag 0.00 3.33 -1.85"}}, "clean_surface": {"work_function_eV": {"r²SCAN+rVV10": 4.53, "PBEsol": 4.61, "RPBE": 4.25}, "top_layer's_d_band_centre_from_the_Fermi_level_eV": {"r²SCAN+rVV10": {"Ag": -4.45}}}, "free_atom": {"moment_muB": {"r²SCAN+rVV10": 1.0, "PBEsol": 1.0, "RPBE": 1.0}}, "run_times": ["r²SCAN+rVV10 relaxation of a bulk metal in the DFT code (1 atoms): 8 s on 8 vCPUs (AMD EPYC).", "r²SCAN+rVV10 relaxation of a clean slab (64 atoms): 305 s on 16 vCPUs (AMD EPYC).", "search for sites and paths on the learned potential PET-MAD-S v1.6.0 (65 atoms): 188 s on 8 vCPUs (AMD EPYC).", "r²SCAN+rVV10 single points that steer the search in the DFT code, 2 runs (65 atoms): 35 to 118 s each on 16 vCPUs (AMD EPYC).", "search for sites and paths on the learned potential PET-MAD-S v1.6.0, corrected to the DFT points so far, 5 runs (65 atoms): 38 to 227 s each on 8 vCPUs (AMD EPYC, Intel Xeon).", "r²SCAN+rVV10 points that settle a minimum, and its search for lower states, in the DFT code, 2 runs (65 atoms): 315 to 325 s each on 16 vCPUs (AMD EPYC).", "r²SCAN+rVV10 points that settle a saddle, and its search for lower states, in the DFT code (65 atoms): 341 s on 16 vCPUs (AMD EPYC).", "r²SCAN+rVV10 single point of a clean slab, with the search for lower states, in the DFT code (64 atoms): 282 s on 16 vCPUs (AMD EPYC).", "r²SCAN+rVV10 states of a free atom in the DFT code (1 atoms): 31 s on 8 vCPUs (AMD EPYC).", "r²SCAN+rVV10 single points for the adatom's vibrations in the DFT code, 2 runs (65 atoms): 182 to 188 s each on 16 vCPUs (AMD EPYC).", "PBEsol relaxation of a bulk metal in the DFT code (1 atoms): 8 s on 8 vCPUs (AMD EPYC).", "PBEsol relaxation of a clean slab, 2 runs (64 atoms): 17 to 150 s each on 16 vCPUs (AMD EPYC).", "PBEsol single point of a clean slab, with the search for lower states, in the DFT code (64 atoms): 175 s on 16 vCPUs (AMD EPYC).", "PBEsol states of a free atom in the DFT code (1 atoms): 11 s on 8 vCPUs (AMD EPYC).", "PBEsol points that settle a minimum, and its search for lower states, in the DFT code, 2 runs (65 atoms): 173 to 230 s each on 16 vCPUs (AMD EPYC).", "PBEsol points that settle a saddle, and its search for lower states, in the DFT code (65 atoms): 194 s on 16 vCPUs (AMD EPYC).", "RPBE relaxation of a bulk metal in the DFT code (1 atoms): 8 s on 8 vCPUs (AMD EPYC).", "RPBE relaxation of a clean slab, 2 runs (64 atoms): 17 to 169 s each on 16 vCPUs (AMD EPYC).", "RPBE single point of a clean slab, with the search for lower states, in the DFT code (64 atoms): 179 s on 16 vCPUs (AMD EPYC).", "RPBE states of a free atom in the DFT code (1 atoms): 11 s on 8 vCPUs (AMD EPYC).", "RPBE points that settle a minimum, and its search for lower states, in the DFT code, 2 runs (65 atoms): 185 to 237 s each on 16 vCPUs (AMD EPYC).", "RPBE points that settle a saddle, and its search for lower states, in the DFT code (65 atoms): 238 s on 16 vCPUs (AMD EPYC)."]}